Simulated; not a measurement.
{"what": "Modifying a surface, as before an etch: added H, on bare Mo(211)", "coverage": "6 H atoms in the cell, which is 6.2 per nm², or 3/4 for each (1×1) cell of the unreconstructed face", "series": "The coverage changes, through 1, 2, 4, 6, 8, 12, 16 and 24 in the cell.", "method": "Plane-wave PAW DFT in our DFT code, with a smooth cutoff centred on 570 eV, a shifted 3×4 mesh, a dipole correction, and Gaussian smearing of 0.2 eV, extrapolated to zero. Slabs and gases were relaxed in r²SCAN+rVV10. RPBE and rev-vdW-DF2 are single points on the r²SCAN+rVV10 structures and lattice, and of those only rev-vdW-DF2 has dispersion. The cell keeps the untreated lattice, so a modified layer can be strained. Energies have no zero-point, thermal or spin–orbit terms, and none is a barrier. Each slab's energy had a search for lower electronic states, spin-polarised ones included. Each gas is the lowest of a few shapes, in each functional's own lowest spin, which needn't be the measured ground state.", "starting_surface": "Mo₆₄, over 96.8 Å². The slab was cut from the bulk crystal, with 8 atomic layers. The lowest 3 are held at the bulk's places.", "search": "Basin hopping with short anneals, on the learned potentials PET-MAD-XS and PET-MAD-S (1.6), which have no spin, tried 8,247 structures, with the added atoms on the surface, in its bonds and beneath it. The lowest structures with other added elements were also tried here, first on a learned potential. The surface's own atoms could move, but none was added or lost. A structure didn't count if a molecule had come off (but for a hydride that hydrogen bonds hold), if two like added atoms had bonded, if one lay among the held atoms, or if it stood over 6 Å above the starting top. DFT calculated 8 of them and relaxed 7, with PET-MAD-S choosing the optimiser's steps. 8 others went uncalculated, for want of time. The lowest in this cell needn't be the real surface's form, nor one that it can reach.", "known_errors": "This kind's check against measurements passed for structures, and missed for energies and levels. In r²SCAN+rVV10, 25 bond lengths of adatoms on metals, Si and Ge were off by a mean 1.3% (0.03 Å), and the commonest site was right in all 30 layers, though for I on Ni(100) the lowest structure was a rebuilt one, and not the measured overlayer. It overbound H, O, Cl and I on metals by a mean 12% of the bond to the free atom (0.41 eV in 14 cases, against a mark of 8%), and by 28% in the four with a halogen. On those 14, rev-vdW-DF2 erred by 12% and RPBE by 5%. They take the lowest calculated coverage, which can be below the measured one. In r²SCAN+rVV10, eight changes of a work function, ionisation energy or electron affinity were off by a mean 38% (0.51 eV, against a mark of 25%), and 11 of 12 measured signs were right. The largest error was 87% (2.6 eV), for O on diamond, where the search found a rebuilt layer that the real surface needn't have. Against nine measured enthalpies of reactions among main-group gases, the bare electronic energies were off by a mean 2% (0.16 eV) in r²SCAN+rVV10, 8% in RPBE, 5% in rev-vdW-DF2 and 2% in HSE06. Against four of tungsten's fluorides, which also lack spin–orbit coupling, r²SCAN+rVV10 overbound by a mean 7% (0.9 eV). Removal energies haven't been checked against measurements, and aren't etch rates. They can jump by several eV between coverages, with how well the hole heals. Of about 1,600 whose remaining atoms another calculation also reached, a fifth were over 10% lower with the rest in its lowest known form. RPBE's removal energies can be far below the others'. In one test each on Si, TiN and HfO₂, relaxing the slabs in RPBE at its own volume raised them by 1, 5 and 19% (up to 0.65 eV), which closed under a fifth of that difference. A second search, twice as hard and from another seed, ended over 0.05 eV a cell above or below the first in 3 of 78 plain overlayers, and in 33 of 76 rebuilt layers. Those 33 differed by a median 3% of the mean reaction energy (0.04 eV), and four by over 10%. On the same structures and one k-point, VASP differed from our DFT code by a mean 0.7% in both 173 reaction energies (0.01 eV) and 100 removal energies (0.03 eV).", "doubts": ["Some of these results are doubtful; see the notes after them."], "lowest_structure_in_r²SCAN+rVV10": "The added atoms lie on the surface, and break none of its back bonds.", "reaction_energies_eV (negative is downhill)": [{"reaction": "1/2 H₂(g) → H(surface)", "mean_from_the_starting_surface": {"r²SCAN+rVV10": -0.89, "RPBE": -0.68, "rev-vdW-DF2": -0.77}, "methods_on_its_sign": "they agree", "mean_from_4_to_6_in_the_cell": {"r²SCAN+rVV10": -0.86, "RPBE": -0.64, "rev-vdW-DF2": -0.74}}, {"reaction": "H(g) → H(surface)", "mean_from_the_starting_surface": {"r²SCAN+rVV10": -3.22, "RPBE": -2.97, "rev-vdW-DF2": -3.2}, "methods_on_its_sign": "they agree"}], "taking_off_an_atom": {"about": "The energy to take one atom of the surface into the gas, alone or with ligands from within 5 Å. PET-MAD-S ranked up to 12 unlike atoms that have enough within that reach, mostly with only their own and the nearest others, and DFT relaxed what the easiest of those left behind. That had no further search, so each value is an upper bound on its reaction's energy in this cell. A lone atom was taken from a modified site. Bonds and moves are net changes, since a like atom can drop into the hole. Only these products were tried.", "from_this_surface": [{"leaves_as": "Mo(g)", "its_unpaired_electrons_in_r²SCAN+rVV10": 6, "energy_eV": {"r²SCAN+rVV10": 7.15, "RPBE": 6.64, "rev-vdW-DF2": 7.83}, "methods_on_the_sign": "they agree", "bonds_cut": {"Mo–Mo": 5, "Mo–H": 1}, "net_bonds_gained_by_the_rest": {"Mo–H": 1}, "atoms_tried": 3, "largest_move_of_the_rest_Å": 2.73, "doubts": ["Some of these results are doubtful; see the notes after them."], "notes_on_the_results": {"doubts": ["It's magnetic in r²SCAN+rVV10 (0.9 μB over all atoms) but hardly or not at all in RPBE, so that may be r²SCAN's known excess of magnetism."]}}], "from_the_starting_surface": [{"leaves_as": "Mo(g)", "its_unpaired_electrons_in_r²SCAN+rVV10": 6, "energy_eV": {"r²SCAN+rVV10": 7.0, "RPBE": 6.47, "rev-vdW-DF2": 7.65}, "methods_on_the_sign": "they agree", "bonds_cut": {"Mo–Mo": 5}, "atoms_tried": 3, "largest_move_of_the_rest_Å": 0.06, "doubts": ["Some of these results are doubtful; see the notes after them."], "notes_on_the_results": {"doubts": ["It's magnetic in r²SCAN+rVV10 (1.6 μB over all atoms) but hardly or not at all in RPBE, so that may be r²SCAN's known excess of magnetism.", "In r²SCAN+rVV10 the program warned of: unconfirmed state.", "In RPBE the program warned of: unconfirmed state.", "In rev-vdW-DF2 the program warned of: unconfirmed state."]}}]}, "the_modified_layer": {"about": "All in r²SCAN+rVV10, as means over each group. For the surface's own atoms, two numbers are the values before and after the modification. Bonds are judged by distance. A back bond joins two of the starting surface's atoms, other than H and terminal groups, and counts as broken once it's 25% longer or another atom has gone into it. ICOHP (more negative for a stronger covalent bond, and not a bond energy) and the bond order ICOBI come from our DFT code's own, still provisional projection, and compare only between bonds of the same elements. Bader's charges are left out where their basins are in doubt. Löwdin's depend on the projection, and show only trends.", "added_atoms": [{"atoms": "6 H, bonded to 2 Mo", "height_over_those_Å": 1.31, "Bader_charge_e": -0.48, "Löwdin_charge_e": -0.26, "H–Mo": {"length_Å": 1.889, "ICOHP_eV": -2.15, "ICOBI": 0.34}}], "lowest_and_highest_added_atom_over_the_starting_top_Å": [1.35, 1.39], "mean_distance_to_the_nearest_like_added_atom_Å": {"H": 3.28}, "the_surface's_atoms": [{"atoms": "4 Mo, bonded to 1 H of the added atoms", "rise_Å": 0.03, "Bader_charge_e": [-0.16, 0.1], "change_of_Löwdin_charge_e": 0.13, "back_bonds_an_atom": {"before": 5.0, "kept": 5.0}, "kept_back_bonds": {"to": "Mo", "length_Å": [2.644, 2.665], "ICOHP_eV": [-2.58, -2.4], "ICOBI": [0.743, 0.688]}}, {"atoms": "4 Mo, bonded to 2 H of the added atoms", "rise_Å": 0.09, "Bader_charge_e": [-0.16, 0.33], "change_of_Löwdin_charge_e": 0.25, "back_bonds_an_atom": {"before": 5.0, "kept": 5.0}, "kept_back_bonds": {"to": "Mo", "length_Å": [2.644, 2.676], "ICOHP_eV": [-2.58, -2.27], "ICOBI": [0.743, 0.649]}}], "broken_back_bonds_in_the_cell": 0, "the_cell's_net_and_summed_absolute_moments_μB": {"before": [0.0, 1.5], "after": [-0.0, 0.5], "note": "0.5 of that last sum lies on the held atoms at the slab's back, and not in the modified layer."}}, "levels_eV": {"work_function_before_and_after": {"r²SCAN+rVV10": [4.2, 4.93], "RPBE": [3.93, 4.7], "rev-vdW-DF2": [4.35, 5.06]}, "its_change": {"r²SCAN+rVV10": 0.73, "RPBE": 0.77, "rev-vdW-DF2": 0.7}}, "other_structures": {"others_that_r²SCAN+rVV10_relaxed_to_within_0.01_to_0.2_eV_a_cell": 3, "some_with_other_sites_or_bonds (which needn't be the next lowest)": [{"r²SCAN+rVV10_energy_above_this_one_eV_a_cell": 0.1, "added_atoms": "5 H bonded to 2 Mo; 1 H bonded to 3 Mo. Broken bonds of the surface's own: 0."}, {"r²SCAN+rVV10_energy_above_this_one_eV_a_cell": 0.51, "added_atoms": "4 H bonded to 3 Mo; 2 H bonded to 2 Mo. Broken bonds of the surface's own: 0."}]}, "structure": {"about": "Relaxed in r²SCAN+rVV10, in Cartesian Å, and without its 32 deepest atoms.", "cell": [[10.891, 0.0, 0.0], [0.0, 8.893, 0.0], [0.0, 0.0, 28.0]], "added": ["H 2.24 4.45 12.17", "H 7.68 4.46 12.17", "H 4.97 4.47 12.17", "H 10.41 4.47 12.17", "H 2.25 8.87 12.13", "H 7.69 8.87 12.13"], "others": ["Mo 9.04 4.45 10.87", "Mo 3.59 4.45 10.87", "Mo 0.87 4.45 10.86", "Mo 6.32 4.45 10.86", "Mo 6.31 8.89 10.84", "Mo 0.86 8.89 10.84", "Mo 3.60 8.89 10.79", "Mo 9.04 0.00 10.79", "Mo 1.79 2.24 9.71", "Mo 7.24 2.24 9.71", "Mo 7.24 6.65 9.71", "Mo 1.79 6.65 9.71", "Mo 4.52 2.23 9.70", "Mo 9.97 2.23 9.70", "Mo 4.52 6.66 9.70", "Mo 9.97 6.66 9.70", "Mo 8.22 0.00 8.42", "Mo 2.77 0.00 8.42", "Mo 5.48 4.45 8.39", "Mo 0.04 4.45 8.39", "Mo 8.20 4.45 8.38", "Mo 2.76 4.45 8.38", "Mo 5.49 8.89 8.38", "Mo 0.04 8.89 8.38", "Mo 9.09 2.23 7.16", "Mo 3.65 2.23 7.16", "Mo 9.09 6.67 7.16", "Mo 3.65 6.67 7.16", "Mo 6.37 2.22 7.16", "Mo 0.93 2.22 7.16", "Mo 6.37 6.67 7.16", "Mo 0.93 6.67 7.16"]}, "notes_on_the_results": {"doubts": ["Of the starting surface: It's magnetic in r²SCAN+rVV10 (1.5 μB over all atoms) but hardly or not at all in RPBE, so that may be r²SCAN's known excess of magnetism."]}, "run_times": ["r²SCAN+rVV10 relaxation of the starting surface in our DFT code, with other functionals' single points (64 atoms): 2,673 s on 32 vCPUs (AMD EPYC).", "r²SCAN+rVV10 relaxations of a gas in our DFT code, with other functionals' single points, 3 runs (1 to 2 atoms): 29 to 924 s each on 8 vCPUs (AMD EPYC).", "relaxations with the treatment undone, on the learned potential PET-MAD-S (1.6): 21 s on 32 vCPUs (AMD EPYC 9755).", "r²SCAN+rVV10 relaxations of the surfaces that products leave behind, in our DFT code, with other functionals' single points, 2 runs (63 to 69 atoms): 2,198 to 5,996 s each on 32 vCPUs (AMD EPYC).", "basin hopping on the learned potentials PET-MAD-XS and PET-MAD-S (1.6), 2 runs (70 atoms): 813 to 969 s each on 16 vCPUs (AMD EPYC).", "r²SCAN+rVV10 relaxations of a coverage's candidates in our DFT code, with other functionals' single points, 3 runs (70 atoms): 6,878 to 20,139 s each on 32 vCPUs (AMD EPYC, Intel Xeon).", "relaxations with a learned potential, and not DFT (70 atoms): 1 s on one shared H100."]}